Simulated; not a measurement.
{"step": "Hf(NH2)I2* → HfI2* + NH2*", "face": "HfN(100)", "about": "Part of a network of reactions for the thermal atomic layer deposition of HfN on itself. The slab was cut from the crystal at rev-vdW-DF2's lattice (a = 4.529 Å), and is 6.9 Å thick, with its lowest 50% of atoms held and Hf and N outermost. In rev-vdW-DF2 it had the lowest surface energy of 6 endings with the film's own formula, of 6 low-index faces that aren't polar, each in its smallest cell. In rev-vdW-DF2's tests of this slab with Cl, CO and an adatom, a finer k-mesh than the energies' moved an energy of adsorption by up to 0.02 eV (1.1%), a wider cell (where the site was the same) by 0.01 eV (0.6%), and more held layers by 0.07 eV (3.0%), where the percentages are of those energies' mean size. Its low work function can bring the program's warning of density in the vacuum, but 7.5 Å more vacuum moved the energies of NH₃, NH₂ and Br by at most 0.001 eV (0.1% of their binding). Vibrations are taken on a rigid slab, so by the reduced mass the stretch of a bond to one of its N, other than H's, can be a quarter or more too low.", "method": "Plane-wave PAW DFT in our DFT code. rev-vdW-DF2 made the structures and vibrations, from starts that learned potentials proposed, and r²SCAN+rVV10, optB88-vdW and RPBE are single points on those structures. optB88-vdW is close kin to rev-vdW-DF2, so their agreement shows little, and RPBE has no dispersion, so it binds large fragments too weakly. A star marks what is adsorbed. Each fragment is alone in its cell on a clean face, where a film that grows is crowded and rough. Energies are electronic, with no zero-point energy unless they say so. The slab is Hf40N40, with its lowest 40 atoms held, in a cell of 1.03 nm² by 25 Å, with a dipole correction. Its k-mesh is 2×2 shifted for structures and 3×3 for energies, which are extrapolated from a Gaussian smearing of 0.2 eV. Each energy had a search for lower electronic states. rev-vdW-DF2's also tested for a magnet, and the other methods have spin only where it found one. Wavenumbers are with the slab held still, so by the reduced mass the stretch of a bond to one of its atoms is too low, by up to about half where that atom is much the lighter. Reactants and products are each at their lowest found, and apart, from runs that aren't among those timed here. Atoms count as bonded within 1.22 times the sum of their covalent radii plus 0.1 Å, and hollows of different stacking aren't told apart.", "search": "The learned potential PET-MAD began 18 scans and 40 guesses with the bonds half made, and refined the lowest, which it also tried at 24 other places. Another learned potential climbed from 32 copies of the lowest tops. DFT tried 1 of the lowest paths, and a lower one may exist. Moves between sites and conformers are taken to be faster than the step. One calculator jumped between all these structures, which is the likely cause of any warning on its trajectory's energy.", "known_errors": ["Against 15 barriers of small molecules on Ru, Rh, Ir and NiAl, derived from measurements (three are those of functionals that match molecular beams, one of them RPBE), the mean absolute error was 0.41 eV (46% of the mean size) in rev-vdW-DF2, 0.50 (55%) in r²SCAN+rVV10, 0.35 (39%) in optB88-vdW and 0.16 (18%) in RPBE. On average rev-vdW-DF2 put the 7 from the gas 0.56 eV (77%) too low, the 5 splittings on the surface 0.29 eV (31%) too low and the 3 recombinations 0.28 eV (22%) too high. In rev-vdW-DF2, 29 differences between them of over 0.2 eV (0.87 on average) were 58% off, and 86% had the right sign. So rev-vdW-DF2 missed our pass mark (0.2 eV and 25%, with differences under 50% off and 85% right in sign). RPBE met it. Trends between faces are barely tested. No measured case had a halogen, a precursor or a large ligand, or was on Mo or a silicide.", "In all 26 whole reactions that were checked against tabulated enthalpies (of metal halides, carbonyls and RuO₄), all four methods put the way from the gaseous precursor to the film too far uphill, by a mean 1.6 to 1.9 eV a molecule (47% to 57% of the mean size). Their spread doesn't show this error, and how it's shared among the steps is unknown.", "A random 162 steps were searched again on PET-MAD alone, about three times as hard and from another seed. In rev-vdW-DF2 its top was over 0.1 eV lower (about 14% of a typical barrier) in 24, and that much higher in 11. Only 10 of the lower ones were converged saddles that lead to the products, and those were at most 0.5 eV lower.", "As a test of the program alone, VASP made r²SCAN+rVV10 single points on the same structures for 1099 steps of smaller fragments without spin. Its barriers differed from our DFT code's by a mean 0.004 eV (0.6% of their mean size), and by at most 0.03."], "outcome": "The top is a saddle that was converged on DFT's forces, with a negative curvature along its mode. DFT relaxations from its two sides gave the structures before and after it. Those could stop at 0.05 eV/Å, so either may be a shelf and no true minimum.", "top_above_the_reactants_eV": {"rev-vdW-DF2": 1.1, "r²SCAN+rVV10": 1.2, "optB88-vdW": 1.06, "RPBE": 1.07, "range": "0.14 eV, 13% of their mean size (0.14 eV without RPBE)"}, "reaction_energy_eV": {"rev-vdW-DF2": 0.65, "r²SCAN+rVV10": 0.67, "optB88-vdW": 0.61, "RPBE": 0.61, "range": "0.06 eV, 9% of their mean size (0.06 eV without RPBE)", "signs": "agree"}, "rates": {"about": "By transition-state theory, at kT/h over the highest in free energy of the top and the two sides, with no tunnelling, diffusion or count of equivalent paths. Where two fragments meet, a constant is per site, and is to be multiplied by both coverages. The adsorbate's atoms vibrate harmonically on a rigid slab, with imaginary modes and those under 50 cm⁻¹ raised to that, which understates the entropy of what is loosely bound.", "°C": [200, 300, 400], "forward": {"rev-vdW-DF2_zero_point_change_to_the_top_eV": -0.02, "rev-vdW-DF2_prefactor_over_the_top_at_300_°C_per_s": "6.0e+12", "log10_rate_constant_per_s": {"rev-vdW-DF2": [1.3, 3.3, 4.8], "r²SCAN+rVV10": [0.2, 2.4, 4.0], "optB88-vdW": [1.7, 3.6, 5.0], "RPBE": [1.6, 3.6, 5.0], "range": [1.5, 1.2, 1.0], "range_without_RPBE": [1.5, 1.2, 1.0]}}, "backward": {"rev-vdW-DF2_zero_point_change_to_the_top_eV": -0.04, "rev-vdW-DF2_prefactor_over_the_top_at_300_°C_per_s": "9.0e+12", "log10_rate_constant_per_s": {"rev-vdW-DF2": [8.5, 9.3, 9.9], "r²SCAN+rVV10": [7.7, 8.6, 9.3], "optB88-vdW": [8.5, 9.3, 9.9], "RPBE": [8.3, 9.2, 9.8], "range": [0.8, 0.7, 0.6], "range_without_RPBE": [0.8, 0.7, 0.6]}}}, "in_rev-vdW-DF2": {"apart": {"Hf(NH2)I2*": "Hf to 4 Hf and 1 N; I to 1 Hf (×2); N to 1 Hf", "HfI2*": "Hf to 4 Hf and 1 N; I to 1 Hf (×2)", "NH2*": "N to 2 Hf"}, "along_the_path": {"before": {"eV_against_the_top_on_the_structures_mesh": -0.95, "parting_Hf1–N4_Å": 2.21, "bonded": "Hf to 4 Hf and 1 N; I to 1 Hf (×2); N to 1 Hf"}, "top": {"eV_against_the_top_on_the_structures_mesh": 0.0, "parting_Hf1–N4_Å": 3.16, "bonded": "Hf to 4 Hf and 1 N; I to 1 Hf (×2); N to 1 Hf"}, "after": {"eV_against_the_top_on_the_structures_mesh": -0.44, "parting_Hf1–N4_Å": 3.89, "bonded": "Hf to 4 Hf and 1 N; I to 1 Hf (×2); N to 2 Hf"}}, "at_the_top": {"bonds_to_the_slab_Å": {"Hf1–N(s)": [2.1], "Hf1–Hf(s)": [3.01, 3.13, 3.16, 3.18], "I2–Hf(s)": [3.04], "I3–Hf(s)": [3.03], "N4–Hf(s)": [2.18]}, "own_bonds_Å": {"Hf1–I2": 2.84, "Hf1–I3": 2.81, "N4–H5": 1.02, "N4–H6": 1.02}, "bader_charge_e": -0.8, "bader_charges_e": {"Hf1": 1.08, "I2": -0.63, "I3": -0.62, "N4": -1.29, "H5": 0.34, "H6": 0.32}, "work_function_eV": {"clean": 2.87, "with_it": 3.43}, "d_band_centre_of_the_bonded_atoms_when_clean_eV": 1.44, "largest_move_of_a_slab_atom_Å": 0.23, "wavenumbers_cm-1": "208i 30 40 48 71 75 77 115 155 163 172 431 475 529 596 1495 3356 3450", "structure_Å": "Hf1 0.00 0.00 2.09; I2 2.42 -1.19 2.96; I3 -2.35 1.25 2.98; N4 2.03 2.42 2.04; H5 2.53 1.70 2.58; H6 1.80 3.18 2.69; Hf(s) -0.98 -1.94 0.01; Hf(s) 1.12 2.19 0.08; Hf(s) -2.00 1.16 -0.03; Hf(s) 2.12 -0.94 -0.05; N(s) 0.08 0.14 0.00"}}, "run_times": ["a search for a fragment's poses with the learned potential PET-MAD (86 atoms): 356 s on 16 vCPUs (Intel Xeon).", "a search for a step's saddles with the learned potential PET-MAD (86 atoms): 504 s on 16 vCPUs (AMD EPYC).", "rev-vdW-DF2 search for a saddle and its ends in our DFT code, with the learned potential PET-MAD choosing the steps (86 atoms): 768 s on 16 vCPUs (Intel Xeon).", "rev-vdW-DF2 relaxation of a slab in our DFT code (80 atoms): 41 s on 16 vCPUs (AMD EPYC).", "rev-vdW-DF2 single point on a slab in our DFT code, with a search for lower electronic states, 3 runs (80 to 86 atoms): 50 to 641 s each on 16 vCPUs (AMD EPYC, Intel Xeon).", "r²SCAN+rVV10 single point on a slab in our DFT code, with a search for lower electronic states, 2 runs (80 to 86 atoms): 185 to 203 s each on 16 vCPUs (AMD EPYC).", "optB88-vdW single point on a slab in our DFT code, with a search for lower electronic states, 2 runs (80 to 86 atoms): 68 to 239 s each on 16 vCPUs (AMD EPYC, Intel Xeon).", "RPBE single point on a slab in our DFT code, with a search for lower electronic states, 2 runs (80 to 86 atoms): 60 to 186 s each on 16 vCPUs (AMD EPYC, Intel Xeon).", "searches for saddles and their ends with a learned potential, and not DFT (86 atoms): 18 s on one shared H100.", "rev-vdW-DF2 force constants of an adsorbate by finite differences in our DFT code (86 atoms): 1,287 s on 16 vCPUs (Intel Xeon)."]}